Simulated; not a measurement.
{"formula": "Y2Sc4Si3O2", "space_group": "I4/mmm", "property": "magnetic moments under pressure", "method": {"name": "r²SCAN, from cells of slightly less and more volume with the shape and atoms relaxed, at 0 K", "program": "dft", "known_error": "In our tests of r²SCAN on three strongly magnetic metals, the net moment's fall with pressure was within 12% of the measured one in two of them, but three times too small in YFe₂, and in 29 crystals whose d ln m/d ln V was 1 or more, another meta-GGA found no magnetic order in half, and typically differed by a factor of two in the rest."}, "caution": "Some of these results are doubtful; see the notes after them.", "structure": {"cell": {"a": 4.245, "c": 22.731}, "sites": [["Y", "4e", 0, 0, 0.3047], ["Sc", "8g", 0, 0.5, 0.0786], ["Si", "2a", 0, 0, 0], ["Si", "4e", 0, 0, 0.1705], ["O", "4e", 0, 0, 0.4102]], "relaxed_in": "r²SCAN", "starting_structure": "a calculated one from the Alexandria database"}, "values": {"log_moment_slope_with_log_volume": null, "hydrostatic_bulk_modulus_GPa": 103}, "ground_state": {"method": "r²SCAN", "program": "dft", "energy_above_hull_meV_per_atom": 23, "magnetic_order": "ferromagnetic", "kind_of_order_is_decided_in_this_method": false}, "notes_on_the_results": {"notes": ["With 2% less and more volume (steps of 0.02 in ln V), and the shape and atoms relaxed, in the same magnetic order, the pressure changes by +2.14 and −1.97 GPa, which is a bulk modulus of 103 GPa. Each 1% of volume changes a by 0.30% and c by 0.40%.", "The integral of the spin density's size, which is 0.09 μB per atom, changes by −0.46% when squeezed and by −1.97% when stretched. Those make no single slope, as where the spin state changes. The squeezed side alone gives a d ln m/d ln V of 0.23 and the stretched side −0.99, and neither counts as a result.", "The remaining notes are on the crystal's structure and ground state.", "The magnetic order is undecided, since no order with opposed spins was tried. DFT often gives a metal weak moments that the real one lacks, so this one's may not be real."]}, "run_times": {"this_property": ["r²SCAN relaxation in a fixed cell, 5 runs (11 atoms, 512 k-points, spin-polarised): from 18 s (1 step) to 50 s (4 steps) on 16 vCPUs (AMD EPYC), summing to 2.6 min."]}}